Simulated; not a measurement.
{"formula": "Hg5N4", "space_group": "C2/m", "property": "Bader charges", "method": {"name": "r²SCAN+rVV10, with Bader's analysis of the density", "program": "our DFT code", "known_error": "In our tests on over 100 crystals, our DFT code's and VASP's mean charges of an element differed by 0.01 e in the median, and by about 0.3 e at most, in perchlorates, where our DFT code's match a calculation with all the electrons."}, "notes": ["A Bader charge is not an oxidation state: in a salt it's usually smaller, and in an alloy it also counts how the atoms share the space.", "Our own script averages the atoms' charges, and gives any maximum of the density on a bond between two like atoms of a non-metal or metalloid to those atoms.", "The values leave out spin–orbit coupling.", "The remaining notes are on the crystal's structure and ground state.", "With spin–orbit coupling a gap in r²SCAN+rVV10 is usually too narrow, so it needn't be nearer the real one than the gap without."], "caution": "The crystal's structure or ground state is in some doubt; see the notes after the results.", "structure": {"cell": {"a": 6.453, "b": 14.414, "c": 5.353, "beta": 87.38}, "sites": [["Hg", "2a", 0, 0, 0], ["Hg", "4g", 0, 0.3916, 0], ["Hg", "4i", 0.2579, 0, 0.4895], ["N", "8j", 0.2152, 0.2304, 0.579]], "relaxed_in": "r²SCAN+rVV10", "starting_structure": "a calculated one from the Alexandria database"}, "values": {"mean_charges_e": {"Hg": 0.03, "N": -0.03}, "mean_basin_volumes_Å3": {"Hg": 34.2, "N": 17.4}}, "ground_state": {"method": "r²SCAN+rVV10", "program": "our DFT code", "energy_above_hull_meV_per_atom": 145, "magnetic_order": "none"}, "notes_on_the_results": {"notes": ["The basins leave out 3% of the cell, where the density is under 0.001 electrons per bohr³.", "The remaining notes are on the crystal's structure and ground state.", "The crystal's relaxation moved far from the starting structure.", "In r²SCAN+rVV10, a gap as narrow as this crystal's is often half the real one, or less."]}, "run_times": {"this_property": ["Our DFT code, r²SCAN+rVV10 single point with Bader charges (9 atoms, 160 k-points): 39 s on 4 vCPUs (Intel Xeon)."]}}